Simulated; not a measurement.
{"formula": "Y3S2", "space_group": "R-3m", "property": "magnetic ground state among collinear orders", "method": {"name": "r²SCAN", "program": "dft", "known_error": "On metals with no moment on V to Ni or in an f shell in our tests, it told rightly whether a magnet has a net moment or is an antiferromagnet in 4 of 7, gave moments to 7 of 18 that have no magnetic order, and made weak magnets' moments several times too large. Its competing phases and elements may have used any of our builds. Put on one zero, their energies agreed within 0.13 meV per atom in nine of ten, but about one magnetic run in fifty ended in another state."}, "notes": ["The moments are spins alone, and a site's is that within a sphere whose radius is about 0.4 of its atom's shortest bond.", "A label such as Y1 counts that element's sites, in the structure's order.", "r²SCAN can give a metal moments that are too large, or that the real one lacks, and can choose the wrong order."], "caution": "Some of these results are doubtful; see the notes after them.", "values": {"magnetic_order": "ferromagnetic", "kind_of_order_is_decided_in_this_method": false, "net_moment_μB_per_formula_unit": 1.13, "magnetisation_T": 0.11, "site_moments_μB": {"Y1": -0.04, "Y2": 0.18}, "spin_polarisation_at_fermi_level_percent": -10, "list_of_orders": [{"order": "parallel spins", "energy_meV_per_magnetic_atom": 0}, {"order": "no moments", "energy_meV_per_magnetic_atom": 38}]}, "structure": {"cell": {"a": 3.83, "c": 28.496}, "sites": [["Y", "3a", 0, 0, 0], ["Y", "6c", 0, 0, 0.2172], ["S", "6c", 0, 0, 0.3906]], "relaxed_in": "r²SCAN", "starting_structure": "a calculated one from the Alexandria database"}, "ground_state": {"method": "r²SCAN", "program": "dft", "energy_above_hull_meV_per_atom": 0}, "notes_on_the_results": {"notes": ["A rougher run with slight opposed spins ended close enough in energy to parallel spins that those may not be the lowest, so the kind of order isn't decided.", "By their coarse meshes of k-points, the list's energies can be several meV off.", "The polarisation is averaged over about 0.1 eV, and is negative since it favours the minority spin.", "This is the lowest state found from ten collinear starts. The list's distances and energies, per magnetic atom, are from rougher runs with fewer k-points, on the structure relaxed from parallel spins. With the two compared states relaxed and with the full k-points, the best other state lies 34 meV per magnetic atom higher. One rougher run, whose opposed spins are slight within the atomic spheres, ended 11.3 meV per magnetic atom above parallel spins, and isn't counted among the other states. So parallel spins may lead by less or not at all. The atoms that count as magnetic here are 2/3 of the Y."]}}